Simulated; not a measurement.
{"formula": "BaCr2(P2O7)2", "space_group": "P-1", "property": "refractive index and optical absorption", "method": {"name": "r²SCAN+U by independent particles, moved to HSE06's gap, without excitons, local fields, phonons or spin–orbit coupling", "program": "dft", "known_error": "We have no test on magnets, and in our tests on 54 other crystals with direct gaps over 1.2 eV, it missed the refractive index measured below the gap by 3% on average."}, "notes": ["In a magnet one shift for all transitions is crude, and those within an ion's own shell, which colour many such crystals, are missing.", "The onsets share the error of HSE06's gap. In our tests on 44 magnetic insulators of 3d metals, HSE06 missed the measured gap, mostly an edge of absorption, by 0.7 eV on average, and was usually too wide.", "The remaining notes are on the crystal's structure and ground state.", "In our tests on oxides, the gap in r²SCAN with a U missed measured ones by 0.5 eV on average, and was about as often too wide as too narrow.", "r²SCAN+U can choose the wrong magnetic order, or give one to a crystal that really has none."], "values": {"refractive_index_at_long_wavelengths": 1.67, "electronic_permittivity": 2.79, "refractive_index_at_589_nm": 1.69, "refractive_index_at_589_nm_by_polarisation": {"at 30° from c": 1.67, "at 54° from b": 1.69, "at 38° from b": 1.7}, "birefringence_at_long_wavelengths": 0.032, "birefringence_at_589_nm": 0.035, "abbe_number": 54, "onset_of_direct_absorption_at_1_per_μm_eV": 5.21, "onset_above_band_gap_eV": 0.04, "onset_of_direct_absorption_at_10_per_μm_eV": 6.54, "direct_absorption_at_589_nm_per_μm": 0, "efficiency_of_an_ideal_solar_cell_0.5_μm_thick_by_direct_absorption_percent": 0.0}, "structure": {"cell": {"a": 6.152, "b": 6.2, "c": 7.812, "alpha": 96.53, "beta": 101.63, "gamma": 105.54}, "sites": [["Ba", "1a", 0, 0, 0], ["Cr", "2i", 0.3747, 0.6916, 0.2264], ["P", "2i", 0.181, 0.4618, 0.805], ["P", "2i", 0.4823, 0.2472, 0.3355], ["O", "2i", 0.0686, 0.6842, 0.2702], ["O", "2i", 0.2138, 0.6395, 0.9675], ["O", "2i", 0.2573, 0.6017, 0.6557], ["O", "2i", 0.3156, 0.3649, 0.2386], ["O", "2i", 0.3296, 0.3026, 0.8397], ["O", "2i", 0.4315, 0.0194, 0.2155], ["O", "2i", 0.4664, 0.2327, 0.5226]], "relaxed_in": "r²SCAN+U (U = 1 eV on Cr)", "starting_structure": "a calculated one from the Materials Project"}, "ground_state": {"method": "r²SCAN+U", "program": "dft", "energy_above_hull_meV_per_atom": 0, "magnetic_order": "antiferromagnetic"}, "notes_on_the_results": {"notes": ["Every transition is moved up by 1.59 eV, which makes the least direct gap 5.16 eV, as in HSE06. That is also its band gap.", "The transition across r²SCAN+U's least direct gap is weak: its Kane energy 2|p|²/m is 0.05 eV, as a mean over polarisations. That is summed over the 2 transitions within about 0.03 eV of the lowest. The first transition at that point whose mean Kane energy is 1 eV or more lies 2.37 eV higher.", "Some polarisation reaches 1 per μm at 5.17 eV, and at 5.36 eV all of them do, a spread of 0.18 eV.", "Up to 12 eV, the mean ε₂, smoothed, has peaks of 0.45 at 5.5 eV, 2.1 at 7.7 eV and 1.6 at 9.1 eV."]}, "run_times": {"this_property": ["HSE06 single point with band energies (42 atoms, 9 k-points, bands at 1 k-point, spin-polarised): 9.3 min on 16 vCPUs (AMD EPYC).", "r²SCAN+U single point with independent-particle optics, 2 runs (42 atoms, 72 k-points, spin-polarised): 82 s (1 k-point for the optics, 101 empty bands) and 74 min (151 empty bands) on 16 vCPUs (AMD EPYC).", "Together these used 23 vCPU-hours."]}}